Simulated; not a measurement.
{"formula": "FeCo2", "space_group": "Cmcm", "property": "band gap", "method": {"name": "HSE06, without phonons or spin–orbit coupling", "program": "dft", "known_error": "In our tests HSE06 closed several narrow gaps, of up to 0.3 eV, and an optical one of 0.75 eV. A zero can also be false where the real crystal has a lower symmetry."}, "notes": ["The remaining notes are on the crystal's structure and ground state.", "r²SCAN puts the magnetic metals Cr, Fe and Co too low in energy beside many of their compounds, so one that has been made can seem unstable, most of all where that element is among its competing phases.", "r²SCAN can give a metal moments that are too large, or that the real one lacks, and can choose the wrong order."], "caution": "The crystal's structure or ground state is in some doubt; see the notes after the results.", "structure": {"cell": {"a": 3.989, "b": 12.029, "c": 2.811}, "sites": [["Fe", "4c", 0, 0.0854, 0.25], ["Co", "4c", 0, 0.4173, 0.25], ["Co", "4c", 0, 0.7506, 0.25]], "relaxed_in": "r²SCAN", "starting_structure": "a calculated one from the Alexandria database"}, "values": {"band_gap_eV": 0.0}, "ground_state": {"method": "r²SCAN", "program": "dft", "energy_above_hull_meV_per_atom": 41, "band_gap_eV": 0.0, "magnetic_order": "ferromagnetic"}, "notes_on_the_results": {"notes": ["Neither spin has a gap at the Fermi level in HSE06.", "The remaining notes are on the crystal's structure and ground state.", "Another structure of this formula, one from Alexandria in space group P4/mmm, lies 29 meV per atom below the crystal."]}, "run_times": {"this_property": ["HSE06 single point with band energies (6 atoms, 256 k-points, bands at 11 k-points, spin-polarised): 45 s on 16 vCPUs (AMD EPYC).", "HSE06 single point (6 atoms, 256 k-points, spin-polarised): 25 s on 16 vCPUs (AMD EPYC).", "Together these used 19 vCPU-minutes."]}}